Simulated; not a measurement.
{"formula": "Fe2Ga9", "space_group": "P2_1/c", "property": "relaxed structure and formation energy", "method": {"name": "r²SCAN", "program": "dft", "known_error": "On magnetic metals in our tests, it missed measured formation enthalpies by 0.08 eV per atom and volumes by 2% on average. Its competing phases and elements may have used any of our builds. Put on one zero, their energies agreed within 0.13 meV per atom in nine of ten, but about one magnetic run in fifty ended in another state."}, "notes": ["DFT took every step of the relaxation. No distortion of lower symmetry was looked for, except any that an order of spins or orbitals brings, so the crystal may be unstable against one.", "The hull is built from a list of measured and predicted phases of these elements, in the same method. Most of those were relaxed by a learned potential and then loosely by DFT, which in a few left the potential's cell as it was.", "In our tests the cohesive energies of 22 transition metals missed by 0.4 eV per atom on average, and a compound carries its elements' errors in proportion.", "The states at the Fermi level are averaged over about 0.1 eV.", "A label such as Ga1 counts that element's sites, in the structure's order.", "The formation energy is relative to ferromagnetic bcc Fe and α-Ga.", "Our list of phases has no other structure of this formula, so none was compared.", "r²SCAN puts the magnetic metals Cr, Fe and Co too low in energy beside many of their compounds, so one that has been made can seem unstable, most of all where that element is among its competing phases. In our tests, the formation energies of CoSb, Co₂P, Zr₂Co, HfCo₂, FeGe, FeSi and Cr₃Si lay about 0.1 to 0.2 eV per atom above measured ones, but those of Pt's alloys with Cr or Fe (CrPt₃, FePt, FePt₃ and Fe₃Pt) lay about as far below.", "r²SCAN can give a metal moments that are too large, or that the real one lacks, and can choose the wrong order."], "values": {"formation_energy_eV_per_atom": -0.003, "energy_above_hull_meV_per_atom": 72, "cohesive_energy_eV_per_atom": 3.17, "band_gap_eV": 0.0, "states_at_fermi_level_per_eV_per_atom": 0.29, "unenhanced_sommerfeld_coefficient_mJ_per_K2_per_mol_of_atoms": 0.69, "density_g_per_cm3": 7.09, "volume_Å3_per_atom": 15.74, "magnetic_order": "antiferromagnetic", "kind_of_order_is_decided_in_this_method": true, "net_moment_μB_per_formula_unit": 0.0, "dimensions_of_bonding": 3, "is_polar": false, "nearest_neighbours_Å": {"Fe–Ga": 2.37}, "neighbours": {"Fe": "9 Ga at 2.37 to 2.72 Å", "Ga1": "2 Fe at 2.37 Å (180° apart) and 8 Ga at 2.67 to 2.82 Å", "Ga2": "2 Fe at 2.44 and 2.45 Å (146° apart) and 8 Ga at 2.70 to 3.18 Å", "Ga3": "2 Fe at 2.43 and 2.44 Å and 9 Ga at 2.68 to 3.18 Å", "Ga4": "2 Fe at 2.54 and 2.72 Å and 10 Ga at 2.67 to 3.10 Å", "Ga5": "2 Fe at 2.49 and 2.54 Å and 8 Ga at 2.68 to 3.04 Å"}, "lowest_mixture_of_other_formulas": [{"formula": "FeGa3", "space_group": "P4_2/mnm", "share_of_atoms": 0.727, "formation_energy_eV_per_atom": -0.103, "structure_is_from": "the Materials Project"}, {"formula": "Ga", "share_of_atoms": 0.273}], "energy_above_that_mixture_meV_per_atom": 72}, "structure": {"cell": {"a": 6.383, "b": 6.205, "c": 8.751, "beta": 92.36}, "sites": [["Fe", "4e", 0.2545, 0.1275, 0.8328], ["Ga", "2a", 0, 0, 0], ["Ga", "4e", 0.0783, 0.6853, 0.2143], ["Ga", "4e", 0.2513, 0.1359, 0.5543], ["Ga", "4e", 0.3789, 0.6838, 0.502], ["Ga", "4e", 0.4076, 0.0147, 0.2737]], "relaxed_in": "r²SCAN", "before_relaxation": {"source": "a guess, made by putting other elements into a known structure and scaling its cell", "space_group": "P2_1/c", "cell": {"a": 6.209, "b": 6.41, "c": 8.821, "beta": 95.19}, "sites": [["Fe", "4e", 0.2636, 0.1179, 0.8346], ["Ga", "2a", 0, 0, 0], ["Ga", "4e", 0.0791, 0.699, 0.2271], ["Ga", "4e", 0.2197, 0.1178, 0.5461], ["Ga", "4e", 0.3905, 0.6869, 0.4961], ["Ga", "4e", 0.4162, 0.0468, 0.2683]]}}, "run_times": {"relaxation_and_ground_state": ["The learned potential PET-OMat, first guess at the structure, which DFT may not use (22 atoms): 14 s on 4 vCPUs (AMD EPYC).", "r²SCAN single point, 4 runs (22 atoms, spin-polarised): from 33 s (24 k-points) to 36 s (30 k-points) on 4 vCPUs (AMD EPYC), summing to 2.3 min.", "r²SCAN single point, 70 runs: from 9 s (22 atoms, 140 k-points, light settings) to 3.0 min (22 atoms, 140 k-points, spin-polarised, light settings) on 16 vCPUs, summing to 52 min.", "r²SCAN relaxation, 14 runs (spin-polarised): from 30 s (22 atoms, 48 k-points, 6 steps) to 4.1 min (22 atoms, 120 k-points, 13 steps) on 16 vCPUs, summing to 23 min.", "r²SCAN single point with band energies (44 atoms, 140 k-points, bands at 117 k-points, spin-polarised): 2.7 min on 16 vCPUs (AMD EPYC).", "Together these used 21 vCPU-hours."]}}